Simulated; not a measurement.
{"formula": "CaYCuS3", "space_group": "Cmcm", "property": "infrared spectrum", "method": {"name": "r²SCAN, from the harmonic vibrations at Γ and the Born charges", "program": "dft", "known_error": "In our tests of r²SCAN on 200 measured infrared and Raman lines of 41 crystals, half of the frequencies were within 1.6% and nine in ten within 7%, soft ones worst, but no intensity was compared with a measurement."}, "notes": ["By symmetry, the optical modes are 5Ag + 4B1g + B2g + 5B3g, seen in Raman spectra alone; 6B1u + 6B2u + 4B3u, seen in infrared spectra alone; and 2Au, seen in neither.", "Only a few kinds of bond are examined in naming a mode's motion, so it may also stretch others.", "The lines are at their harmonic, transverse frequencies. Stability away from Γ wasn't calculated. Intensities are areas, averaged over directions and for a mole of the formula as it's written. A relative one has the largest as 100, and is null where symmetry forbids the line. Brackets give the direction of the field that is absorbed. Only the main shares of the kinetic energy are given.", "The remaining notes are on the crystal's structure and ground state.", "r²SCAN puts Cu's and Ag's filled d levels too high, so such a compound's gap is typically 0.6 to 1.1 eV too narrow, and can close."], "values": {"infrared_active_lines": 16, "strongest_line_cm-1": 217, "its_intensity_km_per_mol": 885, "total_intensity_km_per_mol": 2540, "highest_polar_longitudinal_frequency_cm-1": 334, "lines": [{"frequency_cm-1": 72, "symmetry": "B1u (∥ c)", "relative_intensity": 3, "raman_active": false, "kinetic_energy": "Y 42%, Ca 36%, S 18%"}, {"frequency_cm-1": 81, "symmetry": "B1g", "relative_intensity": null, "raman_active": true, "kinetic_energy": "Cu 76%"}, {"frequency_cm-1": 85, "symmetry": "Au", "relative_intensity": null, "raman_active": false, "kinetic_energy": "Y 70%, S 30%"}, {"frequency_cm-1": 88, "symmetry": "Ag", "relative_intensity": null, "raman_active": true, "kinetic_energy": "Cu 67%, S 21%"}, {"frequency_cm-1": 95, "symmetry": "B3g", "relative_intensity": null, "raman_active": true, "kinetic_energy": "Ca 44%, Cu 30%, S 26%"}, {"frequency_cm-1": 98, "symmetry": "B3u (∥ a)", "relative_intensity": 0, "raman_active": false, "kinetic_energy": "Cu 66%, Y 22%"}, {"frequency_cm-1": 117, "symmetry": "B2u (∥ b)", "relative_intensity": 3, "raman_active": false, "kinetic_energy": "Cu 58%, Y 27%"}, {"frequency_cm-1": 122, "symmetry": "B1u (∥ c)", "relative_intensity": 15, "raman_active": false, "kinetic_energy": "Cu 41%, Y 33%"}, {"frequency_cm-1": 128, "symmetry": "B3g", "relative_intensity": null, "raman_active": true, "kinetic_energy": "Cu 54%, Ca 41%"}, {"frequency_cm-1": 130, "symmetry": "B1g", "relative_intensity": null, "raman_active": true, "kinetic_energy": "Ca 75%, Cu 16%"}, {"frequency_cm-1": 139, "symmetry": "B3u (∥ a)", "relative_intensity": 0, "raman_active": false, "kinetic_energy": "Ca 72%, Y 22%"}, {"frequency_cm-1": 145, "symmetry": "B1u (∥ c)", "relative_intensity": 3, "raman_active": false, "kinetic_energy": "Ca 36%, Y 36%, S 21%"}, {"frequency_cm-1": 164, "symmetry": "Ag", "relative_intensity": null, "raman_active": true, "kinetic_energy": "Ca 81%"}, {"frequency_cm-1": 168, "symmetry": "B2u (∥ b)", "relative_intensity": 0, "raman_active": false, "kinetic_energy": "Y 86%"}, {"frequency_cm-1": 183, "symmetry": "B2u (∥ b)", "relative_intensity": 34, "raman_active": false, "kinetic_energy": "Ca 78%"}, {"frequency_cm-1": 207, "symmetry": "B1u (∥ c)", "relative_intensity": 73, "raman_active": false, "kinetic_energy": "S 62%, Y 24%"}, {"frequency_cm-1": 208, "symmetry": "Au", "relative_intensity": null, "raman_active": false, "kinetic_energy": "S 70%, Y 30%"}, {"frequency_cm-1": 217, "symmetry": "B3u (∥ a)", "relative_intensity": 100, "raman_active": false, "kinetic_energy": "S 64%, Y 25%"}, {"frequency_cm-1": 218, "symmetry": "B2g", "relative_intensity": null, "raman_active": true, "kinetic_energy": "S 100%"}, {"frequency_cm-1": 225, "symmetry": "B1g", "relative_intensity": null, "raman_active": true, "kinetic_energy": "S 88%"}, {"frequency_cm-1": 234, "symmetry": "B3g", "relative_intensity": null, "raman_active": true, "kinetic_energy": "S 91%"}, {"frequency_cm-1": 242, "symmetry": "B1g", "relative_intensity": null, "raman_active": true, "kinetic_energy": "S 91%", "motion": "stretches Cu–S"}, {"frequency_cm-1": 244, "symmetry": "B3u (∥ a)", "relative_intensity": 6, "raman_active": false, "kinetic_energy": "S 90%", "motion": "stretches Cu–S"}, {"frequency_cm-1": 247, "symmetry": "Ag", "relative_intensity": null, "raman_active": true, "kinetic_energy": "S 80%", "motion": "stretches Cu–S"}, {"frequency_cm-1": 247, "symmetry": "B1u (∥ c)", "relative_intensity": 0, "raman_active": false, "kinetic_energy": "S 79%, Y 20%"}, {"frequency_cm-1": 254, "symmetry": "B2u (∥ b)", "relative_intensity": 34, "raman_active": false, "kinetic_energy": "S 68%, Y 19%", "motion": "stretches Cu–S"}, {"frequency_cm-1": 269, "symmetry": "B1u (∥ c)", "relative_intensity": 4, "raman_active": false, "kinetic_energy": "S 74%", "motion": "stretches Cu–S"}, {"frequency_cm-1": 276, "symmetry": "B3g", "relative_intensity": null, "raman_active": true, "kinetic_energy": "S 84%", "motion": "stretches Cu–S"}, {"frequency_cm-1": 277, "symmetry": "Ag", "relative_intensity": null, "raman_active": true, "kinetic_energy": "S 96%"}, {"frequency_cm-1": 285, "symmetry": "B2u (∥ b)", "relative_intensity": 0, "raman_active": false, "kinetic_energy": "S 90%", "motion": "stretches Cu–S"}, {"frequency_cm-1": 294, "symmetry": "B3g", "relative_intensity": null, "raman_active": true, "kinetic_energy": "S 96%"}, {"frequency_cm-1": 297, "symmetry": "B2u (∥ b)", "relative_intensity": 9, "raman_active": false, "kinetic_energy": "S 73%, Y 26%"}, {"frequency_cm-1": 306, "symmetry": "Ag", "relative_intensity": null, "raman_active": true, "kinetic_energy": "S 98%"}]}, "structure": {"cell": {"a": 3.844, "b": 12.569, "c": 10.254}, "sites": [["Ca", "4c", 0, 0.246, 0.25], ["Y", "4a", 0, 0, 0], ["Cu", "4c", 0, 0.5231, 0.25], ["S", "4c", 0, 0.9144, 0.25], ["S", "8f", 0, 0.3599, 0.5764]], "relaxed_in": "r²SCAN", "starting_structure": "a calculated one, made by putting other elements into a structure from the Materials Project or the Crystallography Open Database and relaxing it with the learned potential PET-OMat"}, "ground_state": {"method": "r²SCAN", "program": "dft", "energy_above_hull_meV_per_atom": 0, "magnetic_order": "none"}, "notes_on_the_results": {"notes": ["The Born charges, as means over directions and each element's atoms, are 2.81 for Ca, 3.73 for Y, 0.26 for Cu and −2.27 for S. A line's dipole needn't follow from the mean Born charges, since their principal values run from 2.33 to 4.57 for Y and from −2.76 to −1.65 for S."]}, "run_times": {"this_property": ["r²SCAN DFPT Γ-point phonons, permittivity and Born charges with their ground state (12 atoms, 80 k-points, further k-points of its own for the field's response): 48 s on 16 vCPUs (AMD EPYC)."]}}